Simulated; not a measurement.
{"formula": "VO(PO4)", "space_group": "P4/n", "property": "point defect", "of": {"defect": "Mo on V's site"}, "method": {"name": "HSE06 supercell at one k-point, with the atoms held where r²SCAN+rVV10 left them after a search in PBEsol, and corrected for its size", "program": "VASP 6.6.1, with our DFT code for the band gap and the permittivities, and pydefect 0.10.1 for the correction", "known_error": "Twenty donors' levels were 0.13 eV from measured ones on average, but the eight deeper than 0.1 eV were 0.3 off and the worst 1.2."}, "notes": ["Charges from +1 to −1 were calculated, in a supercell of 84 atoms whose images lie 9.7 Å apart. There, at one mean-value k-point, away from Γ, VASP relaxed ten defect structures with PBEsol, and then, with r²SCAN+rVV10, the best at each charge that the defect held. A relaxation stops, often at its first step in the second functional, once it is predicted to gain under 4 meV more in the first or 8 meV in the second, and that gain is counted. One that runs out of steps may have up to 50 meV left. The size correction (after Kumagai and Oba) uses a static permittivity of 3.8 to 18.3 by axis.", "Only the nearest neighbours are listed, so longer bonds may be left out.", "In such a compound of V, HSE06's gap may be too wide as well as too narrow, and the levels' depths err with it.", "The remaining notes are on the crystal's structure and ground state.", "The gap in r²SCAN+rVV10 is typically 20 to 30% too narrow, by our tests."], "caution": "Some of these results are doubtful; see the notes after them.", "structure": {"origin_choice": 2, "cell": {"a": 6.16, "c": 4.156}, "sites": [["V", "2c", 0.25, 0.25, 0.1235], ["P", "2a", 0.25, 0.75, 0], ["O", "2c", 0.25, 0.25, 0.7458], ["O", "8g", 0.0486, 0.7272, 0.7845]], "relaxed_in": "r²SCAN+rVV10", "starting_structure": "a calculated one from the Materials Project"}, "values": {"host_band_gap_eV": 3.1, "stable_charges": [1, 0], "further_charges_may_be_stable": true, "transition_levels": [{"charges": "+1/0", "above_valence_band_eV": 1.83, "below_conduction_band_eV": 1.27}]}, "ground_state": {"method": "r²SCAN+rVV10", "program": "our DFT code", "energy_above_hull_meV_per_atom": 21, "magnetic_order": "none"}, "notes_on_the_results": {"notes": ["VASP then ran HSE06 on two of the defect's structures and on the perfect cell, with the atoms held. Those are the states that were stable in r²SCAN or might become so, with any other spin that lay lowest in PBEsol but that neither of the two could hold, and the hybrid hasn't tested any other charge. The valence-band top is the perfect cell's highest level, moved by r²SCAN's step from its k-point to the true top, and the gap of 3.1 eV is HSE06's by our DFT code.", "As the Fermi level rises through the gap, the defect's charge goes from +1 to 0. (+1/0) lies 1.83 eV above the valence-band top and 1.27 eV below the conduction-band bottom. No negative state was found to be stable in the gap (but no starting structure put a second electron into the first one's distortion).", "Counting from the valence-band top, the study from r²SCAN+rVV10's energies, in the same gap, has (+1/0) at 2.14 eV. That study's energy at a charge of 0 isn't plain r²SCAN's, whose self-interaction tends to spread a carrier. The trapped electron's energy is taken from its orbital, as calculated in the same structure without that carrier.", "At a charge of +1, it has 5 O at 1.66 to 1.92 Å, where V had 5 O at 1.57 to 1.88 Å. At a charge of 0, with one unpaired electron and 86% of the atoms' spin on one V, it has 5 O at 1.67 to 1.92 Å, where V had 5 O at 1.57 to 1.88 Å.", "At a charge of 0, HSE06 leaves a force of 1.6 eV/Å, net of any in the perfect cell, on an atom, so that state might gain up to some tenths of an eV by relaxing. With self-interaction taken out, the study in r²SCAN traps an electron 0.97 eV from the conduction-band bottom, at a charge of 0. Methods can differ by half an eV or more on such a carrier, even on one structure.", "Where Mo has a partly filled d or f shell, its levels are less sure, since its structures and spins come from semilocal functionals, and a hybrid too can misplace such a shell. At a charge of −1 the extra electrons spread widely from each of the search's usual starting structures that settled in PBEsol, whose conduction band lies too low. So four distorted starting structures were relaxed again at a k-point where that band lies 0.09 eV higher. None gave a settled structure with those electrons localised in the gap. A DX centre isn't ruled out.", "The remaining notes are on the crystal's structure and ground state.", "The crystal lies 21 meV per atom above another structure of this formula, one from the Materials Project in space group P4/n too but with its atoms arranged differently."]}, "run_times": {"this_property": ["Our DFT code, r²SCAN single point, 2 runs (14 atoms): 7 s (54 k-points) and 11 s (216 k-points) on 4 vCPUs (AMD EPYC).", "Our DFT code, r²SCAN single point with band energies, 3 runs (14 atoms): from 6 s (54 k-points, bands at 6 k-points) to 12 s (54 k-points, bands at 67 k-points) on 4 vCPUs (AMD EPYC), summing to 28 s.", "Our DFT code, HSE06 single point with band energies (14 atoms, 54 k-points, bands at 1 k-point): 34 s on 16 vCPUs (AMD EPYC).", "Our DFT code, r²SCAN DFPT Γ-point phonons, permittivity and Born charges with their ground state (14 atoms, 90 k-points, further k-points of its own for the field's response): 34 s on 16 vCPUs (AMD EPYC).", "pydefect, finite-size charge corrections, 18 runs: 2 to 3 s each on 4 vCPUs, summing to 41 s.", "Its runs, timed or not, include those on the perfect crystal, and the semilocal search for the defect's structures."]}}